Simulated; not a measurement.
{"formula": "Dy3InC", "space_group": "Pm-3m", "property": "electric field gradients and quadrupole couplings", "method": {"name": "r²SCAN", "program": "our DFT code", "known_error": "In our tests on 74 crystals, 83 quadrupole couplings of various elements lay typically 10% from the measured ones, and within 25% four times in five, though small ones can be far off."}, "notes": ["The gradients are for atoms at rest. Vzz is the tensor's principal value of largest size.", "Spin–orbit coupling is left out, which can move the gradients at and beside In. In our tests it moved some heavy elements' by next to nothing, and Bi's in Bi₂Se₃ by over half.", "In our tests on five metals of lanthanides with 4f in the core, each relaxed in both codes, our DFT code's and VASP's gradients at atoms other than the lanthanide and Pt differed by up to a quarter, and small ones and their asymmetries by more.", "The remaining notes are on the crystal's structure and ground state.", "Dy is calculated as trivalent, with its 4f electrons held in the core, so their moment and levels are left out. Its PAW file is pslibrary's, regenerated with an added f projector that was set by agreement with VASP."], "caution": "The crystal's structure or ground state is in some doubt; see the notes after the results.", "values": {"sites": {"Dy": {"Vzz_1e21_V_per_m2": null}, "In": {"Vzz_1e21_V_per_m2": 0.0}, "C": {"Vzz_1e21_V_per_m2": 0.0}}}, "structure": {"cell": {"a": 4.904}, "sites": [["Dy", "3c", 0, 0.5, 0.5], ["In", "1a", 0, 0, 0], ["C", "1b", 0.5, 0.5, 0.5]], "relaxed_in": "r²SCAN", "starting_structure": "a calculated one from the Materials Project"}, "ground_state": {"method": "r²SCAN", "program": "our DFT code", "energy_above_hull_meV_per_atom": 0, "magnetic_order_without_4f_moments": "none"}, "notes_on_the_results": {"notes": ["In 10²¹ V/m², Vzz comes out as −45.9 (asymmetry 0.00) at Dy. That isn't given as a value, since the 4f electrons are frozen as a round shell, which leaves out their own gradient.", "The remaining notes are on the crystal's structure and ground state.", "The ground state's bands, in r²SCAN, touch or overlap only slightly, and that functional can close a real gap."]}, "run_times": {"this_property": ["Our DFT code, r²SCAN single point with electric field gradients, 2 runs (5 atoms): 7 s (1,458 k-points) and 12 s (3,456 k-points) on 4 vCPUs (AMD EPYC)."]}}